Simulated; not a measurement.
{"formula": "AgNi2I6", "space_group": "P-31m", "property": "band gap", "method": {"name": "HSE06, without phonons or spin–orbit coupling", "program": "dft", "known_error": "In our tests HSE06 left no gap in two magnets that are measured to have one of about 1 eV or more."}, "notes": ["The calculation keeps the crystal's symmetry, so it could miss a gap that needs orbitals or charges to order, or atoms to pair.", "The remaining notes are on the crystal's structure and ground state.", "r²SCAN+U+rVV10 can choose the wrong magnetic order, or give one to a crystal that really has none."], "caution": "The crystal's structure or ground state is in some doubt; see the notes after the results.", "structure": {"cell": {"a": 6.959, "c": 6.593}, "sites": [["Ag", "1a", 0, 0, 0], ["Ni", "2c", "1/3", "2/3", 0], ["I", "6k", 0.3509, 0, 0.2414]], "relaxed_in": "r²SCAN+U+rVV10 (U = 2.4 eV on Ni)", "starting_structure": "a calculated one from the Alexandria database"}, "values": {"band_gap_eV": 0.0, "sizes_of_the_largest_moments_within_atomic_spheres_μB": {"Ni": 1.55, "Ag": 0.1}}, "ground_state": {"method": "r²SCAN+U+rVV10", "program": "dft", "energy_above_hull_meV_per_atom": 35, "band_gap_eV": 0.0, "band_gap_with_spin_orbit_eV": 0.0, "magnetic_order": "antiferromagnetic"}, "notes_on_the_results": {"notes": ["The remaining notes are on the crystal's structure and ground state.", "The crystal comes out as a metal with its U, which suits insulators: a U favours moments, and an order of charges or orbitals that would open a gap can be missed."]}, "run_times": {"this_property": ["HSE06 single point with band energies, 2 runs (18 atoms, 32 k-points, bands at 5 k-points, spin-polarised): 2.3 to 2.6 min each on 32 vCPUs (Intel Xeon).", "PBEsol+U single point, 2 runs (18 atoms, 12 k-points, spin-polarised): 21 to 31 s each on 4 vCPUs (Intel Xeon).", "PBEsol+U search for the lowest filling of the orbitals (18 atoms, 12 k-points, spin-polarised, light settings): 26 s on 4 vCPUs (Intel Xeon).", "Together these used 2.7 vCPU-hours."]}}